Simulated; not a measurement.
{"molecule": "GeMe2(vinyl)", "what": "The cross section and rate for the ionisation of dimethyl(vinyl)germanium by electrons, with its polarisability, in the gas", "formula": "C4H9Ge", "ligands": {"Me": "methyl", "vinyl": "vinyl"}, "about": "Each species is calculated as one molecule in vacuum, in its lowest form found. Molecules are chosen to fill series, and some have never been made.", "series": ["The ions of MMe2(vinyl), in the gas", "The ions of GeMe2X, in the gas", "The ions of GeMeₙ(vinyl), in the gas", "The ions of GeMe₃₋ₙ(vinyl)ₙ, in the gas"], "method": {"structure": "The lowest form found of the neutral, a doublet, from starts that the learned potential OrbMol-v2 proposed. It was relaxed in ωB97X-D3(BJ), in PySCF.", "cross_section": "The binary-encounter-Bethe (BEB) model of Kim and Rudd (Phys. Rev. A 50, 3954), a formula with no fitted constant, on the binding and kinetic energies of Hartree–Fock orbitals from PySCF 2.15.1. Those are in def2-TZVP. The level with the largest share (96%) of the orbital that ωB97X-D3(BJ)'s ion lacks is moved to ωB97M-V's vertical ionisation energy, as is any that lies above that, and the others keep Hartree–Fock's energies, which are often too deep. The rates depend strongly on those levels, so they're rougher than the peak. It's the total over all the ions that a collision gives, but leaves out excitation followed by autoionisation. Orbitals of like energies are listed together. Atoms beyond Ne have that basis uncontracted, and SBKJC core potentials, after Huo and Kim (Chem. Phys. Lett. 319, 576). Ionisation from those cores is left out.", "on_G₀W₀'s_levels": "The same sum, on ωB97X-D3(BJ)'s orbitals in that basis, with their binding energies from PySCF's G₀W₀ (density-fitted, by analytic continuation), and with no level moved. Each estimates a band of the photoelectron spectrum, without spin–orbit coupling, though beyond about 20 eV a real band often breaks up into satellites. Levels that DFT puts deeper than 40 eV only keep DFT's energies, and are marked so. A level's make-up is Löwdin's, in the free atoms' orbitals. Each spin has levels of its own, which only roughly stand for the ion's multiplets.", "dipole_and_polarisability": "ωB97M-V without its VV10 term, in PySCF, with all electrons in x2c-TZVPPall and diffuse functions. The polarisability is the electronic part alone, from the dipole in small static fields."}, "checks_against_measurements": ["On 13 measured peak cross sections of main-group molecules (etchants, CO2 and halides of Si, Ga, Ge and Sn), BEB on Hartree–Fock's levels is off by a mean of 1.54 Å² (20.6%), and it misses the limits that were set beforehand (20% in values, 50% in their differences, and 85% of those with the right sign). Its mean signed error is -9.8%, and its largest is 3.71 Å². Its differences between related molecules are 38% off, and 10 of the 11 that are clearly not zero have the right sign. On those 13, BEB on G₀W₀'s levels is off by 22.7%, and misses the limits too. On 7 more (alcohols, oxides of nitrogen and C2H2), which are too few to judge, the two are off by 12.5% and 20.6%, or 16.1% and 19.5% with a rough value for SiMe4.", "The rates, and the cross sections away from the peak, aren't checked.", "On 240 measured photoelectron bands up to 20 eV, of 50 small closed-shell molecules with no metal (matched in order), G₀W₀ is off by a mean of 0.24 eV (1.6%) and at most 1.0 eV, which passes the limit of 3% that was set beforehand. On 58 measured first bands of closed shells, many with heavy atoms, G₀W₀ is off by a mean of 0.15 eV (1.3%) and at most 0.5 eV, which passes the limit of 3% that was set beforehand. Radicals' aren't checked.", "On 16 measured polarisabilities (of hydrides, halides, three metallocenes and OsO4), ωB97M-V is off by a mean of 0.31 Å³ (3.6%), which passes the limit of 6% that was set beforehand, as do its trends. It had no case like this one, so this counts as unchecked."], "vertical_ionisation_energy_eV": {"ωB97M-V": 7.08, "PBE0-D3(BJ)": 7.1, "r²SCAN-D4": 7.16, "B2GP-PLYP-D3(BJ)": 7.06, "CCSD(T)": 7.16}, "Hartree–Fock_orbitals_[binding_eV,kinetic_eV,electrons]": [[7.9, 18.8, 1, "moved to the ionisation energy"], [10.4, 26.2, 1], [10.8, 25.9, 1], [11.2, 27.4, 2], [11.4, 27.4, 2], [14.7, 27.1, 4], [14.9, 25.5, 3], [15.4, 24.8, 3], [16.2, 29.0, 1], [16.6, 27.7, 1], [17.5, 21.8, 1], [18.1, 21.1, 1], [21.1, 31.6, 2], [25.0, 32.9, 2], [25.7, 30.3, 2], [27.9, 39.2, 2], [305.3, 435.9, 8]], "BEB_cross_section_Å²": {"8 eV": 0.192, "10 eV": 0.602, "12 eV": 1.27, "15 eV": 2.71, "20 eV": 5.97, "30 eV": 10.5, "50 eV": 14.0, "70 eV": 14.5, "100 eV": 13.8, "200 eV": 10.6, "500 eV": 6.08, "1000 eV": 3.65}, "its_peak": {"eV": 68, "Å²": 14.5}, "BEB_rate_coefficient_for_Maxwellian_electrons_m³_per_s": {"kT = 2 eV": {"value": 8e-16, "with_the_methods'_highest_and_lowest_ionisation_energies": [7.7e-16, 8.1e-16]}, "kT = 3 eV": {"value": 4.5e-15, "with_the_methods'_highest_and_lowest_ionisation_energies": [4.4e-15, 4.6e-15]}, "kT = 5 eV": {"value": 2.4e-14, "with_the_methods'_highest_and_lowest_ionisation_energies": [2.3e-14, 2.4e-14]}, "kT = 10 eV": {"value": 1.1e-13, "with_the_methods'_highest_and_lowest_ionisation_energies": [1.1e-13, 1.1e-13]}}, "on_G₀W₀'s_levels": {"G₀W₀_levels_[binding_eV,kinetic_eV,electrons,make-up]": [[7.3, 19.7, 1, "60% Ge 4p, 20% C 2p"], [10.1, 28.0, 1, "90% C 2p"], [10.5, 28.3, 2, "73% C 2p"], [10.7, 27.7, 2, "68% C 2p"], [10.9, 27.3, 1, "71% C 2p"], [13.6, 29.6, 2, "58% C 2p, 36% H 1s"], [14.0, 26.6, 4, "59% C 2p, 38% H 1s"], [14.4, 25.2, 4, "60% C 2p, 32% H 1s"], [15.1, 27.8, 2, "64% C 2p, 23% H 1s"], [16.1, 21.9, 1, "61% C 2p"], [16.5, 22.0, 1, "56% C 2p, 21% Ge 4s"], [19.0, 32.2, 2, "32% C 2s, 30% C 2p"], [22.1, 33.8, 2, "52% C 2s, 38% H 1s"], [22.6, 31.0, 2, "50% C 2s, 34% H 1s"], [24.0, 39.1, 2, "64% C 2s"], [279.4, 435.5, 8, "99% C 1s", "DFT's"]], "BEB_cross_section_Å²": {"8 eV": 0.122, "10 eV": 0.494, "12 eV": 1.35, "15 eV": 3.11, "20 eV": 6.84, "30 eV": 11.9, "50 eV": 15.5, "70 eV": 15.9, "100 eV": 15.1, "200 eV": 11.5, "500 eV": 6.56, "1000 eV": 3.93}, "its_peak": {"eV": 66, "Å²": 15.9}, "BEB_rate_coefficient_for_Maxwellian_electrons_m³_per_s": {"kT = 2 eV": 7.8e-16, "kT = 3 eV": 4.8e-15, "kT = 5 eV": 2.6e-14, "kT = 10 eV": 1.2e-13}, "agreement": "Its first level, at 7.34 eV, is 4% above ωB97M-V's vertical ionisation energy. Its peak is 10% above that on Hartree–Fock's levels, and its rate at kT = 3 eV is 6% above theirs."}, "in_ωB97M-V": {"dipole_moment_D": 0.52, "mean_polarisability_Å³": 13.2}, "atoms_in_ωB97X-D3(BJ)_Å": "Ge 0.000 0.000 0.000; C 1.526 -0.166 -1.219; H 1.179 -0.231 -2.261; H 2.176 0.719 -1.119; H 2.120 -1.064 -0.995; C -1.128 1.524 -0.499; H -0.520 2.444 -0.515; H -1.944 1.658 0.226; H -1.567 1.379 -1.497; C 1.874 -0.121 2.207; C 0.632 0.199 1.819; H 2.623 -0.493 1.497; H 2.206 -0.020 3.248; H -0.078 0.554 2.577", "run_times": ["ωB97X-D3(BJ) relaxations of a neutral species, with its vibrations, and its single points in four functionals and with spin–orbit coupling, and its ions at that structure, its Hartree–Fock orbitals and its dipole in small fields, in PySCF (14 atoms): 954 s on 4 vCPUs (AMD EPYC).", "ωB97X-D3(BJ) single points of a neutral and its cation, with the neutral's Hartree–Fock orbitals and G0W0 levels, in PySCF (14 atoms): 118 s on 4 vCPUs (Intel Xeon)."]}